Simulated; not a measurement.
{"formula": "PbCd2Br6", "space_group": "C2/m", "property": "spin–orbit splittings at the band edges", "method": {"name": "r²SCAN with spin–orbit coupling", "program": "dft", "known_error": "In our tests on 11 semiconductors with no atom heavier than tellurium, r²SCAN's split-off energies were typically 5% under the measured ones (in Carrier and Wei, arXiv:cond-mat/0403409), while its gaps are usually too narrow, and its spin splittings have had only one test against measurement (Sakano et al., arXiv:1205.3005)."}, "notes": ["The bands, and so the gap, were made self-consistent with spin–orbit coupling, with no atom moved.", "The crystal has an inversion, which with time reversal keeps every level twofold, so no band's spins are split.", "Coordinates of k are in the reciprocal axes of the conventional cell.", "The remaining notes are on the crystal's structure and ground state.", "Without spin–orbit coupling, the gap in r²SCAN+rVV10 of a halide of Tl or Pb is typically about 10% too narrow."], "structure": {"cell": {"a": 17.142, "b": 4.09, "c": 8.072, "beta": 99.1}, "sites": [["Pb", "2a", 0, 0, 0], ["Cd", "4i", 0.3301, 0, 0.6578], ["Br", "4i", 0.1669, 0, 0.5796], ["Br", "4i", 0.1774, 0, 0.1074], ["Br", "4i", 0.4942, 0, 0.7249]], "relaxed_in": "r²SCAN+rVV10", "starting_structure": "a calculated one from the Alexandria database"}, "values": {"r²SCAN_gap_without_the_coupling_eV": 3.14, "r²SCAN_gap_with_the_coupling_eV": 3.07, "valence_top_at": "near k = (0.08, 0.08, −0.5)", "conduction_bottom_at": "near k = (0.31, 0, −0.14)", "valence_spin_splitting_meV": 0, "valence_spin_splitting_coefficient_α_eV_Å": 0, "conduction_spin_splitting_meV": 0, "conduction_spin_splitting_coefficient_α_eV_Å": 0}, "ground_state": {"method": "r²SCAN+rVV10", "program": "dft", "energy_above_hull_meV_per_atom": 26, "magnetic_order": "none"}, "notes_on_the_results": {"notes": ["Without the coupling, neither edge is a threefold level that lies clear of the other bands, so no split-off energy is given."]}, "run_times": {"this_property": ["r²SCAN single point, 2 runs (9 atoms): 6 s (36 k-points) and 15 s (162 k-points) on 4 vCPUs (AMD EPYC).", "r²SCAN single point with band energies (9 atoms, 36 k-points, bands at 86 k-points): 6 s on 16 vCPUs (AMD EPYC).", "r²SCAN single point with band energies, 2 runs (9 atoms, 36 k-points): 9 s (bands at 26 k-points) and 17 s (bands at 55 k-points) on 4 vCPUs.", "r²SCAN+SOC single point with band energies (9 atoms, 36 k-points, with a search for the band edges over many further k-points): 10 s on 16 vCPUs (AMD EPYC).", "Together these used 7.4 vCPU-minutes."]}}